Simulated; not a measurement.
{"formula": "Na5SrTaP4", "space_group": "Cc", "property": "Bader charges", "method": {"name": "r²SCAN, with Bader's analysis of the density", "program": "our DFT code", "known_error": "In our tests on over 100 crystals, our DFT code's and VASP's mean charges of an element differed by 0.01 e in the median, and by about 0.3 e at most, in perchlorates, where our DFT code's match a calculation with all the electrons."}, "notes": ["A Bader charge is not an oxidation state: in a salt it's usually smaller, and in an alloy it also counts how the atoms share the space.", "Our own script averages the atoms' charges, and gives any maximum of the density on a bond between two like atoms of a non-metal or metalloid to those atoms.", "The values leave out spin–orbit coupling.", "The remaining notes are on the crystal's structure and ground state.", "The gap in r²SCAN is typically 20 to 30% too narrow, by our tests."], "structure": {"cell": {"a": 9.302, "b": 16.073, "c": 7.355, "beta": 90.25}, "sites": [["Na", "4a", 0, 0.0329, 0], ["Na", "4a", 0.0118, 0.3608, 0.3367], ["Na", "4a", 0.2286, 0.4312, 0.8167], ["Na", "4a", 0.2874, 0.0708, 0.3452], ["Na", "4a", 0.3035, 0.2682, 0.5015], ["Sr", "4a", 0.2082, 0.2351, 0.0067], ["Ta", "4a", 0.009, 0.1647, 0.6126], ["P", "4a", 0.0038, 0.1685, 0.2885], ["P", "4a", 0.0042, 0.3068, 0.7177], ["P", "4a", 0.2182, 0.0962, 0.723], ["P", "4a", 0.2939, 0.4028, 0.2091]], "relaxed_in": "r²SCAN", "starting_structure": "a calculated one from the Materials Project"}, "values": {"mean_charges_e": {"Na": 0.83, "Sr": 1.41, "Ta": 1.5, "P": -1.76}, "mean_basin_volumes_Å3": {"Na": 10.8, "Sr": 20.0, "Ta": 16.3, "P": 45.4}}, "ground_state": {"method": "r²SCAN", "program": "our DFT code", "energy_above_hull_meV_per_atom": 0, "magnetic_order": "none"}, "run_times": {"this_property": ["Our DFT code, r²SCAN single point with Bader charges (22 atoms, 80 k-points): 25 s on 16 vCPUs (Intel Xeon)."]}}